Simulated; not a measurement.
{"formula": "Cu4P3Se4", "space_group": "P-1", "property": "lattice thermal conductivity", "of": {"temperature_K": 300}, "method": {"name": "the phonons' Boltzmann equation with three-phonon, four-phonon and isotope scattering, and wave-like tunnelling between branches, on forces from r²SCAN", "program": "The DFT code, phono3py 4.13 and FourPhonon 1.3, with our own scripts for the force constants", "known_error": "In our tests near 300 K, some in PBEsol, crystals that were too anharmonic for this method or had imaginary modes came out at 0.3 to 4 times the measured value."}, "notes": ["The crystal is taken as perfectly ordered, and any mixing of its elements on one kind of site, as in a solid solution, would usually lower the conductivity, and greatly if their masses differ widely.", "An element's sites are numbered in the order in which the structure lists them.", "Wavevectors q are in the reciprocal axes of the conventional cell.", "The remaining notes are on the crystal's structure and ground state.", "r²SCAN puts Cu's and Ag's filled d levels too high, so such a compound's gap is typically 0.6 to 1.1 eV too narrow, and can close."], "caution": "Some of these results are doubtful; see the notes after them.", "values": {"conductivity_W_per_m_K": null}, "structure": {"cell": {"a": 6.439, "b": 7.077, "c": 10.609, "alpha": 73.28, "beta": 75.19, "gamma": 77.37}, "sites": [["Cu", "2i", 0.1144, 0.0857, 0.0931], ["Cu", "2i", 0.1472, 0.5102, 0.2572], ["Cu", "2i", 0.295, 0.7882, 0.6907], ["Cu", "2i", 0.3739, 0.1213, 0.2552], ["P", "2i", 0.096, 0.0255, 0.5678], ["P", "2i", 0.1527, 0.3932, 0.9779], ["P", "2i", 0.3328, 0.5604, 0.0466], ["Se", "2i", 0.1943, 0.8424, 0.2917], ["Se", "2i", 0.2315, 0.4522, 0.7527], ["Se", "2i", 0.2904, 0.275, 0.4373], ["Se", "2i", 0.2925, 0.878, 0.9089]], "relaxed_in": "r²SCAN", "starting_structure": "a calculated one from the Materials Cloud three-dimensional crystals database, as copied in the data set Massive Atomic Diversity"}, "ground_state": {"method": "r²SCAN", "program": "dft", "energy_above_hull_meV_per_atom": 7, "magnetic_order": "none"}, "notes_on_the_results": {"notes": ["The conductivity isn't settled, since at 300 K the calculated widths of its phonons are on average 16.1% of their frequencies, counting none as over 100%, and we trust this perturbation theory only up to 8%. Without four-phonon scattering, whose calculated rates are unsure once they are so high, the mean width would be 9.6%. The fitted force constants give no imaginary phonon.", "The solution itself came to 0.36 W/(m K), as a mean over directions. That and the figures below may be far off, and count as no values. In our tests, crystals that were too anharmonic mostly came out at 0.4 to 0.9 times their measured conductivities, but CuI at 4 times. The force constants were fitted to the forces in 142 randomly displaced supercells, with Born charges found by perturbation theory with r²SCAN.", "By direction, the solution came to 0.47 W/(m K) along a, 0.29 along b and 0.31 along c, and its principal values are 0.22, 0.38 and 0.48. The lowest lies 35° from b.", "The heat capacity is 1.89 MJ/(m³ K). In displacements as large as classical thermal motion's, the cubic forces are 20% of the harmonic ones. The strongest bonds set that figure, which says little of a loosely held atom. Over all the modes, most of which carry little heat, the phonons' widths are on average 16.1% of their frequencies, and would be 9.6% without four-phonon scattering. Four-phonon collisions make 29% of the scattering of those that carry the heat.", "Half of the heat is carried by phonons below 62 cm⁻¹, and nine tenths below 470, in a spectrum that reaches 500 and whose widest gap runs from 285 to 348. Half is carried by free paths of over 2.5 nm, in modes that hold 1.0% of the heat capacity. Half is carried by phonons that are faster than 1.6 km/s, and half by those that live longer than 1.7 ps. These medians follow whichever modes still carry the heat, so more scattering can raise them. Those figures are of the mean over directions. In the worst one, half of the heat is carried by modes that hold 0.15% of the heat capacity, and the carriers' velocities have a median component that way of 1.1 km/s, and their lifetimes a median of 2.5 ps. In the best, those are 1.1%, 1.4 km/s and 1.5 ps.", "By frequency, in steps of 50 cm⁻¹ from zero, the shares of the heat are 48, 7, 4, 7, 6, 9, 0, 2, 1 and 16%. By branch, counted from the lowest at each wavevector, the first 6 carry 19, 20, 7, 1, 0 and 0%, and the other 60 together 52%.", "These are the 8 modes with the largest shares of the heat on this mesh of 315 wavevectors, each with its number of equivalent wavevectors, its frequency, speed and lifetime, and their joint share: branch 1 at q = (0, 1/7, 0), ×2, 14 cm⁻¹, 2.0 km/s, 13 ps, 4.2%; branch 2 at q = (0, 0, 1/5), ×2, 16 cm⁻¹, 2.3 km/s, 7.9 ps, 3.1%; branch 2 at q = (1/9, 0, 1/5), ×2, 21 cm⁻¹, 2.4 km/s, 6.5 ps, 2.5%; branch 2 at q = (1/9, 0, 0), ×2, 13 cm⁻¹, 2.1 km/s, 8.2 ps, 2.3%; branch 2 at q = (0, 1/7, 0), ×2, 16 cm⁻¹, 2.2 km/s, 5.2 ps, 2.0%; branch 3 at q = (0, 1/7, 0), ×2, 28 cm⁻¹, 3.7 km/s, 1.7 ps, 1.8%; branch 1 at q = (1/9, 1/7, 1/5), ×2, 19 cm⁻¹, 2.0 km/s, 6.0 ps, 1.8%; branch 1 at q = (1/9, 0, 0), ×2, 11 cm⁻¹, 2.0 km/s, 6.4 ps, 1.6%. The modes nearest Γ also stand for the longer waves that the mesh misses, so their shares, and those of the lowest frequencies, depend on the mesh. The four-phonon rates are sampled at random, so the lifetime and share of a mode that is scattered mostly that way can be far off.", "It would be 22% higher without four-phonon scattering, the same with one isotope of each element, and the same by relaxation times, which treat every collision as resisting the flow. Tunnelling between modes gives 59% of it, or 0.21 W/(m K), which is left out of the shares of the heat above. Our own correction for the longest sound waves, which phono3py's mesh samples poorly, gives 5% of the conductivity. In grains of 100 nm, whose walls scatter every phonon, it is 0.35 W/(m K), or 97% as much. That includes 0.21 W/(m K) of tunnelling, which was calculated again with the walls' scattering added to the modes' widths. Of the heat in those grains, tunnelling aside, half is carried below 75 cm⁻¹ and nine tenths below 470, and the lowest three branches carry 44%. With tunnelling, the conductivity within such a grain is 0.46 W/(m K) along a, 0.28 along b and 0.30 along c. Tunnelling isn't calculated again for the mean values without four-phonon scattering and with one isotope of each element, but is held at 0.21 W/(m K).", "By the fitted force constants, the lowest optical mode at Γ is 33 cm⁻¹, with 86% of its kinetic energy on Cu (49% on Cu3 and 22% on Cu4) and 13% on Se; and the lowest mode of the waves that double the cell, at q = (0, 0, 1/2), is 26 cm⁻¹, with 62% of its kinetic energy on Cu (22% on Cu3 and 17% on Cu1) and 30% on Se. Under 40 cm⁻¹ the fit can be off by tens of cm⁻¹, and can hide a weak instability. A mode can be low because its atoms are heavy, so these shares needn't show which atom is held most loosely.", "At 300 K its phonons are strongly damped. Heat then also shifts their frequencies, which is left out, and can change the value by a third or more.", "A separate calculation of its harmonic spectrum, by frozen waves, found no imaginary mode at its own wavevectors."]}, "run_times": {"this_property": ["Drawing of randomly displaced supercells: 4 s on 4 vCPUs (AMD EPYC).", "r²SCAN single point, 146 runs: from 12 s (66 atoms, 4 k-points) to 2.8 min (110 atoms, 12 k-points) on 16 vCPUs, summing to 2.1 h.", "r²SCAN DFPT permittivity and Born charges with their ground state (22 atoms, 60 k-points, further k-points of its own for the field's response): 9.2 min on 16 vCPUs (AMD EPYC).", "phono3py and FourPhonon, phonon Boltzmann transport with three-phonon scattering and randomly sampled four-phonon processes, after a fit of force constants to given forces (22 atoms, 315 three-phonon q-points): 25 min on 16 vCPUs (AMD EPYC).", "Together these used 42 vCPU-hours."]}}